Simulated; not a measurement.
{"formula": "GaSn2Bi", "space_group": "P4/mmm", "property": "Bader charges", "method": {"name": "r²SCAN+rVV10, with Bader's analysis of the density", "program": "our DFT code", "known_error": "In our tests on over 100 crystals, our DFT code's and VASP's mean charges of an element differed by 0.01 e in the median, and by about 0.3 e at most, in perchlorates, where our DFT code's match a calculation with all the electrons."}, "notes": ["A Bader charge is not an oxidation state: in a salt it's usually smaller, and in an alloy it also counts how the atoms share the space.", "Our own script averages the atoms' charges, and gives any maximum of the density on a bond between two like atoms of a non-metal or metalloid to those atoms.", "Electrons between the atoms, as in an electride, count as an atom's unless the density has a maximum there.", "The values leave out spin–orbit coupling."], "caution": "The crystal's structure or ground state is in some doubt; see the notes after the results.", "structure": {"cell": {"a": 4.634, "c": 4.897}, "sites": [["Ga", "1a", 0, 0, 0], ["Sn", "2e", 0, 0.5, 0.5], ["Bi", "1c", 0.5, 0.5, 0]], "relaxed_in": "r²SCAN+rVV10", "starting_structure": "a calculated one from the Alexandria database"}, "values": {"mean_charges_e": {"Ga": 0.03, "Sn": 0.05, "Bi": -0.12}, "mean_basin_volumes_Å3": {"Ga": 21.9, "Sn": 26.8, "Bi": 29.8}}, "ground_state": {"method": "r²SCAN+rVV10", "program": "our DFT code", "energy_above_hull_meV_per_atom": 208, "magnetic_order": "none"}, "notes_on_the_results": {"notes": ["The remaining notes are on the crystal's structure and ground state.", "The crystal's relaxation moved far from the starting structure."]}, "run_times": {"this_property": ["Our DFT code, r²SCAN+rVV10 single point with Bader charges (4 atoms, 2,016 k-points): 23 s on 4 vCPUs (AMD EPYC)."]}}